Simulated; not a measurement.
{"formula": "Ba12MgAg5", "space_group": "Immm", "property": "Bader charges", "method": {"name": "r²SCAN, with Bader's analysis of the density", "program": "our DFT code", "known_error": "In our tests on over 100 crystals, our DFT code's and VASP's mean charges of an element differed by 0.01 e in the median, and by about 0.3 e at most, in perchlorates, where our DFT code's match a calculation with all the electrons."}, "notes": ["Sites are numbered by element in the order of the structure's list, and are given only where an element's atoms differ by 0.05 e or more.", "A Bader charge is not an oxidation state: in a salt it's usually smaller, and in an alloy it also counts how the atoms share the space.", "Our own script averages the atoms' charges, and gives any maximum of the density on a bond between two like atoms of a non-metal or metalloid to those atoms.", "Electrons between the atoms, as in an electride, count as an atom's unless the density has a maximum there.", "The remaining notes are on the crystal's structure and ground state.", "r²SCAN can give a metal moments that are too large, or that the real one lacks, and can choose the wrong order."], "caution": "The crystal's structure or ground state is in some doubt; see the notes after the results.", "values": {"mean_charges_e": {"Ba": 0.78, "Mg": -1.67, "Ag": -1.45}, "charges_of_unlike_sites_e": {"Ba1": 0.69, "Ba2": 0.79, "Ba3": 0.87, "Ag1": -1.67, "Ag2": -1.42, "Ag3": -1.37}, "mean_basin_volumes_Å3": {"Ba": 42.1, "Mg": 70.0, "Ag": 45.9}, "electrons_outside_the_atoms_per_formula_unit": 0.44}, "structure": {"cell": {"a": 11.169, "b": 11.881, "c": 12.293}, "sites": [["Ba", "8l", 0, 0.1819, 0.2676], ["Ba", "8m", 0.3127, 0, 0.1656], ["Ba", "8n", 0.219, 0.3271, 0], ["Mg", "2a", 0, 0, 0], ["Ag", "2c", 0.5, 0.5, 0], ["Ag", "4h", 0, 0.3395, 0.5], ["Ag", "4j", 0.5, 0, 0.3832]], "relaxed_in": "r²SCAN", "starting_structure": "a calculated one from the Alexandria database"}, "ground_state": {"method": "r²SCAN", "program": "our DFT code", "energy_above_hull_meV_per_atom": 10, "magnetic_order": "ferromagnetic", "kind_of_order_is_decided_in_this_method": false}, "notes_on_the_results": {"notes": ["The density has maxima away from the nuclei, whose 0.44 electrons per formula unit belong to no atom.", "The remaining notes are on the crystal's structure and ground state.", "The magnetic order is undecided, since the lowest states are too close to rank with confidence."]}, "run_times": {"this_property": ["Our DFT code, r²SCAN single point with Bader charges (18 atoms, 108 k-points, spin-polarised): 7.7 min on 16 vCPUs (AMD EPYC)."]}}